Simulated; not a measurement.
{"what": "Modifying a surface, as before an etch: O replaced by S, on bare amorphous Al₂O₃", "coverage": "3 exchanges in the cell, which is 2.7 per nm²", "series": "The coverage changes, through 1, 3, 6, 8, 11 and 16 in the cell.", "method": "Plane-wave PAW DFT in our DFT code, with a smooth cutoff centred on 570 eV, a Γ-centred 2×2 mesh, a dipole correction, and Gaussian smearing of 0.02 eV, extrapolated to zero. Slabs and gases were relaxed in r²SCAN+rVV10. RPBE, rev-vdW-DF2 and HSE06 are single points on the r²SCAN+rVV10 structures and lattice, and of those only rev-vdW-DF2 has dispersion. The cell keeps the untreated lattice, so a modified layer can be strained. Energies have no zero-point, thermal or spin–orbit terms, and none is a barrier. Each slab's energy had a search for lower electronic states, spin-polarised ones included (a lighter one in HSE06). Each gas is the lowest of a few shapes, in each functional's own lowest spin, which needn't be the measured ground state.", "starting_surface": "Al₃₆H₆O₅₇, over 110.9 Å². The slab was cut from a glass that the learned potential PET-MAD-S 1.6 quenched from the melt, and that r²SCAN+rVV10 relaxed to zero stress. Its lower part is held, and carries three split water molecules. That potential placed the water, and annealed the slab, and r²SCAN+rVV10 then chose among several forms. This is one patch of 1.1 nm² of one glass, whose sites differ from each other and from other patches'.", "search": "Basin hopping with short anneals, on the learned potentials PET-MAD-XS and PET-MAD-S (1.6), which have no spin, tried 6,176 structures, with the added atoms on the surface, in its bonds and beneath it. The surface's own atoms could move, but none was added or lost beyond the exchange, which fixes only the net composition. A structure didn't count if a molecule had come off, if two like added atoms had bonded, if one lay among the held atoms, or if it stood over 6 Å above the starting top. DFT calculated 16 of them and relaxed 3, with PET-MAD-S choosing the optimiser's steps. The lowest in this cell needn't be the real surface's form, nor one that it can reach.", "known_errors": "This surface's values haven't been checked against measurements. On elemental metals, r²SCAN+rVV10 overbound 14 measured adatoms by a mean 12% of their bonds (0.41 eV), and RPBE erred by 5%. Against nine measured enthalpies of reactions among main-group gases, the bare electronic energies were off by a mean 2% (0.16 eV) in r²SCAN+rVV10, 8% in RPBE, 5% in rev-vdW-DF2 and 2% in HSE06. Against four of tungsten's fluorides, which also lack spin–orbit coupling, r²SCAN+rVV10 overbound by a mean 7% (0.9 eV). Removal energies haven't been checked against measurements, and aren't etch rates. They can jump by several eV between coverages, with how well the hole heals. Of about 1,600 whose remaining atoms another calculation also reached, a fifth were over 10% lower with the rest in its lowest known form. RPBE's removal energies can be far below the others'. In one test each on Si, TiN and HfO₂, relaxing the slabs in RPBE at its own volume raised them by 1, 5 and 19% (up to 0.65 eV), which closed under a fifth of that difference. A second search, twice as hard and from another seed, ended over 0.05 eV a cell above or below the first in 3 of 78 plain overlayers, and in 33 of 76 rebuilt layers. Those 33 differed by a median 3% of the mean reaction energy (0.04 eV), and four by over 10%. On the same structures and one k-point, VASP differed from our DFT code by a mean 0.7% in both 173 reaction energies (0.01 eV) and 100 removal energies (0.03 eV). Lower structures can still have been missed. A rebuilt layer's shift of levels depends on the structure that its search ended in, which all the methods share. In 76 such layers a second search moved it by a mean 22% (0.24 eV) in r²SCAN+rVV10, and by up to 2 eV, with a change of sign. It moved 78 plain overlayers' shifts by a mean 4%, and seven of those by 0.05 to 0.5 eV.", "lowest_structure_in_r²SCAN+rVV10": "Back bonds broken in the cell, besides those of the atoms that were exchanged: 5. Added atoms that lie beneath a neighbour: 0. Atoms other than H, N, O, S and halogens that lie over 1.2 Å from the starting places that they best match: 3 Al (up to 1.6 Å). New bonds among the surface's own atoms: 6 Al–O.", "reaction_energies_eV (negative is downhill)": [{"reaction": "O(surface) + H₂S(g) → S(surface) + H₂O(g)", "mean_from_the_starting_surface": {"r²SCAN+rVV10": 0.33, "RPBE": 0.12, "rev-vdW-DF2": 0.26, "HSE06": 0.24}, "methods_on_its_sign": "they agree", "mean_from_1_to_3_in_the_cell": {"r²SCAN+rVV10": 0.4, "RPBE": 0.08, "rev-vdW-DF2": 0.28, "HSE06": 0.32}}, {"reaction": "O(surface) + 1/2 S₂(g) → S(surface) + 1/2 O₂(g)", "mean_from_the_starting_surface": {"r²SCAN+rVV10": 1.99, "RPBE": 1.71, "rev-vdW-DF2": 1.92, "HSE06": 1.92}, "methods_on_its_sign": "they agree"}], "the_modified_layer": {"about": "All in r²SCAN+rVV10, as means over each group. For the surface's own atoms, two numbers are the values before and after the modification. Bonds are judged by distance. A back bond joins two of the starting surface's atoms, other than H and terminal groups, and counts as broken once it's 25% longer or another atom has gone into it. ICOHP (more negative for a stronger covalent bond, and not a bond energy) and the bond order ICOBI come from our DFT code's own, still provisional projection, and compare only between bonds of the same elements. Bader's charges are left out where their basins are in doubt. Löwdin's depend on the projection, and show only trends.", "added_atoms": [{"atoms": "3 S, bonded to 2 Al", "height_over_those_Å": 1.22, "Bader_charge_e": -1.55, "Löwdin_charge_e": -0.42, "S–Al": {"length_Å": 2.197, "range_Å": [2.17, 2.24], "ICOHP_eV": -6.41, "ICOBI": 0.91}}], "lowest_and_highest_added_atom_over_the_starting_top_Å": [-0.42, 1.61], "mean_distance_to_the_nearest_like_added_atom_Å": {"S": 4.55}, "the_surface's_atoms": [{"atoms": "4 Al, bonded to 1 S of the added atoms", "rise_Å": 0.32, "Bader_charge_e": [2.58, 2.52], "change_of_Löwdin_charge_e": -0.2, "back_bonds_an_atom": {"before": 4.2, "kept": 2.8, "broken": 0.5, "lost_in_the_exchange": 1.0, "new": {"O": 0.2}}, "kept_back_bonds": {"to": "O", "length_Å": [1.812, 1.802], "ICOHP_eV": [-5.65, -5.54], "ICOBI": [0.521, 0.53]}}, {"atoms": "1 Al, bonded to 2 S of the added atoms", "rise_Å": 0.75, "Bader_charge_e": [2.54, 2.45], "change_of_Löwdin_charge_e": -0.42, "back_bonds_an_atom": {"before": 3.0, "kept": 1.0, "lost_in_the_exchange": 2.0, "new": {"O": 1.0}}, "kept_back_bonds": {"to": "O", "length_Å": [1.765, 1.807], "ICOHP_eV": [-5.41, -4.94], "ICOBI": [0.511, 0.473]}}], "broken_back_bonds_in_the_cell": 5}, "levels_eV": {"about": "The edges are the highest filled and lowest empty levels on the mesh, from the vacuum over the top face. The whole slab's are often states of its untreated back, so the upper half's take only levels with a third or more of their weight above about the starting slab's middle, and can jump by 1 eV or more as a level crosses that share. They are a thin slab's, which may be surface states, and aren't the bulk's ionisation energy or electron affinity.", "edges": {"r²SCAN+rVV10": {"before": {"whole_slab": [-7.21, -2.87], "upper_half": [-7.21, -2.87]}, "after": {"whole_slab": [-7.08, -3.62], "upper_half": [-7.08, -3.62]}}, "HSE06": {"before": {"whole_slab": [-8.04, -2.64], "upper_half": [-8.04, -2.64]}, "after": {"whole_slab": [-7.57, -3.37], "upper_half": [-7.57, -3.37]}}}, "rise_of_the_vacuum_level_over_the_held_atoms'_potential": {"r²SCAN+rVV10": 0.58, "RPBE": 0.57, "rev-vdW-DF2": 0.51, "HSE06": 0.56}}, "other_structures": {"others_that_r²SCAN+rVV10_relaxed_to_within_0.01_to_0.2_eV_a_cell": 0, "some_with_other_sites_or_bonds (which needn't be the next lowest)": [{"r²SCAN+rVV10_energy_above_this_one_eV_a_cell": 0.65, "added_atoms": "3 S bonded to 2 Al. Broken bonds of the surface's own: 0."}]}, "structure": {"about": "Relaxed in r²SCAN+rVV10, in Cartesian Å, and without its 58 deepest atoms.", "cell": [[10.363, 0.0, 0.0], [-0.074, 10.699, 0.0], [0.0, 0.0, 30.0]], "added": ["S 1.34 5.16 13.70", "S 8.33 7.03 12.58", "S 3.28 10.03 11.67"], "others": ["Al 10.02 5.58 12.34", "Al 2.27 5.37 11.73", "O 8.82 4.31 11.56", "O 3.49 6.52 11.13", "Al 7.71 5.61 11.06", "O 6.46 10.35 10.96", "O 0.70 5.75 10.88", "O 6.11 4.78 10.87", "O 9.21 1.15 10.71", "O 2.61 3.99 10.66", "O 4.95 2.04 10.63", "Al 9.04 2.91 10.57", "Al 3.74 8.23 10.55", "Al 5.00 0.26 10.54", "O 5.55 7.72 10.52", "Al 4.99 6.04 10.31", "Al 7.98 0.02 10.18", "O 0.31 3.06 9.98", "Al 3.42 2.68 9.86", "Al 5.93 3.32 9.82", "O 8.53 9.12 9.78", "Al 7.09 8.05 9.67", "Al 0.51 1.27 9.64", "Al 1.05 4.66 9.54", "O 0.83 10.21 9.53", "O 7.97 6.45 9.47", "O 7.63 2.95 9.39", "O 2.33 1.45 9.30", "O 2.81 8.44 8.98", "Al 10.06 9.02 8.91", "O 4.47 10.55 8.76", "O 4.52 3.52 8.74", "Al 2.55 10.35 8.74", "O 5.18 5.92 8.62", "O 2.31 5.55 8.54", "O 0.13 7.36 8.54", "O 7.26 0.43 8.51", "O 9.81 1.38 8.16"]}, "run_times": ["r²SCAN+rVV10 relaxation of the starting surface in our DFT code, with other functionals' single points (99 atoms): 1,185 s on 16 vCPUs (Intel Xeon).", "r²SCAN+rVV10 relaxations of a gas in our DFT code, with other functionals' single points, 4 runs (2 to 3 atoms): 143 to 800 s each on 8 vCPUs (AMD EPYC).", "relaxations with the treatment undone, on the learned potential PET-MAD-S (1.6): 106 s on 16 vCPUs (Intel Xeon Platinum 8488C).", "HSE06 single points in our DFT code, from r²SCAN+rVV10's states (99 atoms): 407 s on 32 vCPUs (Intel Xeon).", "basin hopping on the learned potentials PET-MAD-XS and PET-MAD-S (1.6), 2 runs (99 atoms): 1,261 to 1,499 s each on 16 vCPUs (AMD EPYC).", "r²SCAN+rVV10 relaxations of a coverage's candidates in our DFT code, with other functionals' single points (99 atoms): 3,088 s on 16 vCPUs (AMD EPYC).", "HSE06 single points in our DFT code, from r²SCAN+rVV10's states (99 atoms): 28 s on one H100."]}